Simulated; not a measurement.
{"formula": "MgFeRh2", "space_group": "P4/mmm", "property": "plasma frequency and Fermi velocity", "method": {"name": "r²SCAN", "program": "The DFT code and BoltzTraP2 26.3.1", "known_error": "In our tests on 28 metals, its plasma frequencies missed the measured ones by 13% in the median and were mostly too high, most of all in the magnets Fe and FeSn, at 1.7 and 2.6 times the measured."}, "notes": ["BoltzTraP2 interpolated the bands from 792 irreducible k-points. The sums over the Fermi surface are at 300 K, without spin–orbit coupling. The plasma frequency is Drude's, unscreened. All electrons are taken to have one mean free path λ, which isn't calculated. Correlations that make electrons heavier are left out.", "These are the figures of the magnetic order that is given, and can change much with that order.", "The remaining notes are on the crystal's structure and ground state.", "r²SCAN puts the magnetic metals Cr, Fe and Co too low in energy beside many of their compounds, so one that has been made can seem unstable, most of all where that element is among its competing phases.", "r²SCAN can give a metal moments that are too large, or that the real one lacks, and can choose the wrong order."], "values": {"plasma_frequency_eV": 5.02, "rms_fermi_velocity_1e5_m_per_s": 6.31, "resistivity_times_mean_free_path_1e-16_ohm_m2": 14.3, "lowest_plasma_frequency_eV": 4.69, "highest_plasma_frequency_eV": 5.62, "resistivity_times_mean_free_path_along_best_axis_1e-16_ohm_m2": 11.3, "resistivity_times_mean_free_path_along_worst_axis_1e-16_ohm_m2": 16.5, "spin_polarisation_of_current_percent": 36}, "structure": {"cell": {"a": 4.288, "c": 3.02}, "sites": [["Mg", "1a", 0, 0, 0], ["Fe", "1c", 0.5, 0.5, 0], ["Rh", "2e", 0, 0.5, 0.5]], "relaxed_in": "r²SCAN", "starting_structure": "a calculated one from the Open Quantum Materials Database"}, "ground_state": {"method": "r²SCAN", "program": "dft", "energy_above_hull_meV_per_atom": 33, "magnetic_order": "ferromagnetic"}, "notes_on_the_results": {"notes": ["The plasma frequency is 4.69 eV in the ab plane and 5.62 along c, with a root mean square of 5.02.", "The resistivity times λ is 16.5 × 10⁻¹⁶ Ω m² in the ab plane and 11.3 along c, with a harmonic mean of 14.3.", "The mean plasma frequency is 4.14 eV for the majority spin and 2.84 eV for the minority spin, which add in squares. In these sums the two spins have 0.20 and 0.14 states per eV and atom, with root-mean-square velocities of 6.75 and 5.60 × 10⁵ m/s. With one relaxation time, the current's spin polarisation is 36%, in favour of the majority spin.", "The remaining notes are on the crystal's structure and ground state.", "The crystal lies 33 meV per atom above another structure of this formula, one from OQMD in space group P4/mmm too but with its atoms arranged differently."]}, "run_times": {"this_property": ["r²SCAN single point with band energies (4 atoms, 3,630 k-points, bands at 135 k-points, spin-polarised): 31 s on 4 vCPUs (AMD EPYC).", "r²SCAN single point with band energies, 4 runs (4 atoms, 3,630 k-points, spin-polarised): from 8 s (bands at 336 k-points) to 13 s (bands at 792 k-points) on 16 vCPUs, summing to 44 s.", "BoltzTraP2, band interpolation and Boltzmann transport, 3 runs (4 atoms): from 19 s (10 bands, 135 irreducible k-points) to 25 s (13 bands, 792 irreducible k-points) on 4 vCPUs (Intel Xeon), summing to 66 s.", "Together these used 18 vCPU-minutes."]}}